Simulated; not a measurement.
{"material": "Fd-3m Bi₂Ir₂O₇(100) on Fm-3m LaSb(100)", "family": "joints between two conductors", "design": {"substrate": "LaSb", "film": "Bi2Ir2O7", "fit": 1}, "method": "One abrupt interface between two stoichiometric slabs in vacuum, at 0 K, with the film strained to the substrate. Indices are on the axes of each space group's standard setting. Each crystal was relaxed beforehand in r²SCAN+rVV10 in VASP. The learned potential PET-MAD ranked its faces and endings, and with D3 chose the arrangement, and but for magnetic metals and some other magnets set the film's thinning and inner displacements and each slab's far face, which DFT holds as they are. r²SCAN+rVV10 in our DFT code (PAW, 480 eV, dipole correction) relaxed up to 6 Å on each side of the interface, and the same atoms of each slab alone, for up to three pairs of endings. The values are those of the pair with the highest work of separation less the cost of its two cuts, which is the potential's less what the bare slabs gain in DFT.", "check_against_measurements": {"summary": "The works were compared with published values for 30 pairs. The 6 pairs of solid elements, whose values rest on estimated surface energies, were 0.27 J/m² off (root mean square), but the 24 of a metal on a carbide, nitride or boride, mostly measured as liquid drops and then raised by 28% (the median by which the solid metals' calculated surface energies exceed their liquids' measured surface tensions), were 1.3 J/m² too high on average, and their differences hardly beat predicting none (1.15 against 1.26 J/m²). The work functions of 41 faces, nearly all of elements, were 0.31 eV off, and 0.11 eV too low on average. Works between other compounds, and the distance, are unchecked. About a fifth of the library was added after this comparison: most of its magnets, ordered alloys and semimetals, every crystal of over 24 atoms, and those with Pr, Nd or a noble gas.", "properties": {"work of separation": {"bar": "missed, with an error in a change of 1.18 J/m², against a bar of 0.45 and 1.44 for predicting no change", "least_change_taken_as_resolved": "1.45 J/m²"}, "contact potential": {"bar": "missed, with an error in a change of 0.41 eV, against a bar of 0.30 and 0.82 for predicting no change", "least_change_taken_as_resolved": "0.45 eV"}}}, "warnings": ["Nothing tests how far the two crystals would react in time, or whether this interface could be grown. Other faces, endings or oxygen contents can give very different values."], "caution": "Some of these results are doubtful; see the notes after them.", "substrate": {"formula": "LaSb", "space_group": "Fm-3m", "lattice_lengths_A": [6.539, 6.539, 6.539], "face": "(100)", "cells_in_the_ending": 1, "outer_planes_before_relaxing": "LaSb, LaSb at 3.3 Å", "on_the_relaxed_bare_face": "each element's outermost atom lies at a depth of 0.0 Å for Sb and 0.1 Å for La", "bare_work_function_eV": 3.91}, "film": {"formula": "Bi2Ir2O7", "space_group": "Fd-3m", "lattice_lengths_A": [10.308, 10.308, 10.308], "face": "(100)", "cells_in_the_ending": 1, "outer_planes_before_relaxing": "BiIr, O at 0.8 Å, O₅ at 1.3 Å, O at 1.7 Å (the cut goes through a plane of Bi₂Ir₂, and leaves it partly filled, with BiIr)", "on_the_relaxed_bare_face": "each element's outermost atom lies at a depth of 0.0 Å for O, 1.6 Å for Bi and 1.7 Å for Ir", "note": "The lattice lengths are the unstrained crystal's, and the bare levels the strained film's.", "bare_work_function_eV": 4.92}, "fit": "2 cells of Bi₂Ir₂O₇(100) on 5 of LaSb(100), with [010] along [01-3], in 106.9 Å² and 150 atoms; the film is strained by +0.3% and +0.3% in the plane and −0.2% along its normal", "values": {"work_of_separation_J_per_m2": 2.14, "shortest_distance_across_A": 2.19, "contact_potential_eV": 1.01}, "standard_errors": {"contact_potential_eV": 0.07}, "definitions": {"work_of_separation_J_per_m2": "The energy to part the interface into two relaxed slabs, with the film still strained.", "shortest_distance_across_A": "The shortest distance between an atom of the substrate and one of the film.", "contact_potential_eV": "The film's work function less the substrate's, on the bare faces that join.", "standard_errors": "Rough allowances for tied endings, a field in a slab, charge in r²SCAN's bands or a semimetal's gap on the k-mesh. They aren't statistical, and leave out the method's own error."}, "search": ["the learned potential PET-MAD, with D3's dispersion, relaxed 32 placings, and has a work of separation of 2.01 J/m² for this one", "LaSb ends, before relaxing and in one cell of its face, in LaSb, LaSb at 3.3 Å", "Bi₂Ir₂O₇ ends, before relaxing and in one cell of its face, in BiIr, O at 0.8 Å, O₅ at 1.3 Å, O at 1.7 Å (the cut goes through a plane of Bi₂Ir₂, and leaves it partly filled, with BiIr)"], "other_endings": [], "bonding": "shortest distance across 2.19 Å (O–La, the film's atom first); contacts within 1.17 times their covalent radii and 0.7 Å of both atoms' shortest: O–La 16.8 per nm² at 2.19–2.99 Å, Ir–Sb 0.9 per nm² at 2.57 Å, Ir–La 2.8 per nm² at 2.84–2.97 Å, Bi–Sb 0.9 per nm² at 3.31 Å", "structure": {"cell_A": [[4.624, 9.247, 0.0], [-9.247, 4.624, 0.0], [0.0, 0.0, 38.4]], "symbols": "La Sb La Sb La Sb La Sb La Sb La Sb La Sb La Sb La Sb La Sb La Sb La Sb La Sb La Sb La Sb La Sb La Sb La Sb La Sb La Sb Bi Ir O O O O O O O Bi Bi Ir Ir O O O O O O O Bi Bi Ir Ir O O O O O O O Bi Bi Ir Ir O O O O O O O Bi Bi Ir Ir O O O O O O O Bi Ir Bi Ir O O O O O O O Bi Bi Ir Ir O O O O O O O Bi Bi Ir Ir O O O O O O O Bi Bi Ir Ir O O O O O O O Bi Bi Ir Ir O O O O O O O Bi Ir", "substrate_atoms": 40, "positions_from_the_learned_potential_A": [[-2.31, 6.95, 7.25], [-4.63, 4.64, 7.09], [-4.62, 4.64, 10.38], [-2.32, 6.95, 10.41], [-2.26, 7.01, 13.73], [-4.65, 4.67, 13.52], [-6.06, 3.69, 18.07], [-3.07, 4.68, 15.83], [-2.31, 11.58, 7.25], [-4.63, 9.26, 7.09], [-4.62, 9.26, 10.38], [-2.32, 11.57, 10.41], [-2.3, 11.61, 13.65], [-4.64, 9.19, 13.7], [-4.68, 7.87, 18.09], [-2.74, 9.56, 16.07], [-6.94, 6.95, 7.25], [-0.0, 0.01, 7.09], [0.0, 0.01, 10.38], [-6.94, 6.95, 10.41], [-7.0, 6.98, 13.68], [4.61, 9.25, 13.56], [2.89, 9.93, 18.1], [-8.14, 5.72, 16.51], [2.31, 6.95, 7.25], [-0.0, 4.64, 7.09], [0.0, 4.64, 10.38], [2.31, 6.95, 10.41], [2.32, 6.93, 13.63], [0.04, 4.65, 13.63], [0.55, 4.12, 17.77], [2.21, 6.6, 16.73], [-2.31, 2.33, 7.25], [-0.0, 9.26, 7.09], [0.0, 9.26, 10.38], [-2.32, 2.32, 10.41], [-2.29, 2.33, 13.68], [0.06, 9.32, 13.51], [-0.71, 7.65, 18.3], [0.01, 10.29, 16.38], [1.78, 8.26, 31.31], [0.12, 3.86, 31.04], [-1.62, 3.28, 30.67], [3.67, 8.89, 30.7], [0.89, 2.38, 30.26], [2.53, 6.42, 30.23], [1.28, 10.18, 30.23], [-2.46, 12.44, 30.26], [0.57, 7.86, 29.57], [-1.36, 1.39, 29.24], [-4.85, 11.87, 29.24], [1.08, 6.12, 28.86], [-0.07, 9.55, 28.86], [1.6, 4.35, 28.1], [-1.9, 3.18, 27.86], [1.45, 9.75, 27.63], [-2.74, 12.86, 27.59], [0.93, 1.88, 27.58], [2.41, 6.87, 27.63], [3.94, 8.99, 27.17], [-0.13, 3.77, 26.47], [-3.52, 2.64, 26.39], [2.23, 8.41, 26.36], [-8.21, 4.93, 26.37], [0.46, 7.82, 25.55], [1.61, 4.35, 25.1], [2.97, 7.07, 25.09], [0.25, 1.64, 25.1], [-3.42, 12.65, 25.1], [2.03, 9.92, 25.1], [-1.85, 3.19, 24.64], [-5.94, 3.81, 23.86], [-0.05, 9.65, 23.73], [-1.27, 1.5, 23.78], [-4.72, 11.86, 23.8], [4.0, 9.0, 22.93], [-6.42, 5.5, 22.23], [-3.26, 12.01, 22.41], [1.78, 10.64, 22.54], [-6.02, 11.03, 22.51], [0.01, 2.36, 22.46], [1.62, 4.3, 22.06], [2.34, 8.11, 21.22], [-8.24, 4.74, 21.09], [-0.18, 3.92, 21.2], [-3.61, 2.76, 21.28], [-2.12, 3.98, 20.85], [3.93, 8.63, 19.61], [0.09, 2.7, 19.56], [2.67, 6.2, 19.99], [-2.79, 1.93, 19.6], [-2.65, 12.21, 19.87], [1.12, 8.64, 19.22], [-4.81, 11.34, 18.65], [-7.33, 6.57, 18.96], [-5.16, 5.95, 31.31], [-2.19, 10.79, 31.04], [-3.93, 10.21, 30.67], [-3.27, 6.58, 30.7], [-1.42, 9.32, 30.26], [-4.4, 4.11, 30.23], [-5.66, 7.87, 30.23], [-0.15, 5.5, 30.26], [-6.36, 5.55, 29.57], [-3.68, 8.33, 29.24], [-2.54, 4.93, 29.24], [-5.86, 3.81, 28.86], [-7.0, 7.24, 28.86], [-0.71, 11.28, 28.1], [-4.21, 10.12, 27.86], [-5.49, 7.44, 27.63], [-0.43, 5.92, 27.59], [-1.39, 8.81, 27.58], [-4.53, 4.56, 27.63], [-3.0, 6.68, 27.17], [-2.44, 10.7, 26.47], [-5.83, 9.57, 26.39], [-4.71, 6.1, 26.36], [-1.28, 7.24, 26.37], [-6.48, 5.51, 25.55], [-0.7, 11.29, 25.1], [-3.96, 4.76, 25.09], [-2.06, 8.57, 25.1], [-1.11, 5.71, 25.1], [-4.91, 7.61, 25.1], [-4.16, 10.13, 24.64], [0.98, 6.12, 23.91], [-7.19, 7.26, 23.74], [-3.6, 8.4, 23.86], [-2.44, 4.9, 23.86], [-3.01, 6.65, 23.07], [0.35, 7.77, 22.25], [-0.82, 5.22, 22.61], [-5.13, 8.13, 22.57], [-3.93, 4.14, 22.66], [-2.27, 9.1, 22.48], [-0.73, 11.24, 22.11], [-4.69, 6.18, 21.3], [-1.54, 7.18, 21.49], [-2.45, 10.64, 21.15], [-5.9, 9.47, 21.27], [-4.16, 9.88, 20.34], [-2.87, 6.75, 18.94], [-1.61, 9.33, 19.8], [-4.45, 4.01, 19.9], [-5.92, 7.83, 20.05], [-0.34, 5.4, 19.54], [-5.52, 5.85, 18.36], [-2.6, 4.56, 18.83], [0.06, 10.33, 19.42]], "relaxed_positions_A": [[-2.31, 6.95, 7.25], [-4.63, 4.64, 7.09], [-4.62, 4.64, 10.38], [-2.32, 6.95, 10.41], [-2.39, 6.95, 13.66], [-4.82, 4.68, 13.46], [-5.48, 2.5, 18.22], [-3.34, 4.45, 15.79], [-2.31, 11.58, 7.25], [-4.63, 9.26, 7.09], [-4.62, 9.26, 10.38], [-2.32, 11.57, 10.41], [-2.36, 11.47, 13.84], [-4.62, 9.25, 13.56], [-4.44, 6.67, 17.77], [-2.27, 9.14, 16.22], [-6.94, 6.95, 7.25], [-0.0, 0.01, 7.09], [0.0, 0.01, 10.38], [-6.94, 6.95, 10.41], [-7.03, 7.17, 13.84], [4.52, 9.3, 14.07], [3.53, 9.43, 18.07], [-7.17, 4.77, 16.13], [2.31, 6.95, 7.25], [-0.0, 4.64, 7.09], [0.0, 4.64, 10.38], [2.31, 6.95, 10.41], [2.27, 6.89, 13.75], [-0.1, 4.72, 13.63], [1.81, 3.55, 19.04], [2.46, 4.94, 16.34], [-2.31, 2.33, 7.25], [-0.0, 9.26, 7.09], [0.0, 9.26, 10.38], [-2.32, 2.32, 10.41], [-2.35, 2.38, 13.63], [0.07, 9.25, 13.41], [-0.4, 6.63, 17.77], [0.68, 9.33, 16.12], [2.09, 7.38, 31.24], [0.44, 2.97, 30.96], [-1.31, 2.39, 30.59], [3.98, 8.0, 30.63], [1.2, 1.5, 30.19], [2.84, 5.54, 30.15], [1.59, 9.3, 30.15], [-2.15, 11.55, 30.18], [0.89, 6.97, 29.5], [-1.05, 0.51, 29.16], [-4.54, 10.99, 29.16], [1.39, 5.24, 28.79], [0.25, 8.67, 28.79], [1.92, 3.47, 28.02], [-1.58, 2.3, 27.78], [1.76, 8.86, 27.55], [-2.43, 11.97, 27.51], [1.24, 0.99, 27.51], [2.72, 5.99, 27.55], [4.25, 8.1, 27.1], [0.18, 2.88, 26.39], [-3.2, 1.76, 26.31], [2.54, 7.52, 26.29], [-7.9, 4.05, 26.29], [0.77, 6.93, 25.47], [1.93, 3.47, 25.02], [3.28, 6.18, 25.02], [0.56, 0.75, 25.02], [-3.11, 11.76, 25.02], [2.34, 9.04, 25.02], [-1.54, 2.31, 24.56], [-5.58, 2.95, 23.78], [0.24, 8.7, 23.72], [-0.97, 0.59, 23.74], [-4.44, 10.98, 23.74], [4.22, 8.09, 22.88], [-6.12, 4.63, 22.04], [-2.93, 11.14, 22.36], [2.07, 9.68, 22.5], [-5.76, 10.24, 22.45], [0.35, 1.39, 22.45], [1.98, 3.41, 22.02], [2.56, 7.38, 21.1], [-7.97, 3.83, 21.03], [0.1, 2.95, 21.24], [-3.31, 1.82, 21.23], [-1.76, 2.87, 20.78], [4.15, 7.81, 19.46], [0.19, 1.68, 19.32], [2.98, 5.41, 19.94], [-2.63, 0.75, 19.68], [-2.32, 11.41, 19.9], [1.05, 7.6, 19.08], [-4.46, 10.45, 18.52], [-7.34, 5.36, 18.62], [-4.84, 5.06, 31.24], [-1.87, 9.91, 30.96], [-3.62, 9.33, 30.59], [-2.96, 5.69, 30.63], [-1.11, 8.43, 30.19], [-4.09, 3.22, 30.15], [-5.35, 6.99, 30.15], [0.16, 4.62, 30.18], [-6.05, 4.66, 29.5], [-3.36, 7.44, 29.16], [-2.23, 4.05, 29.16], [-5.55, 2.92, 28.79], [-6.69, 6.36, 28.79], [-0.39, 10.4, 28.02], [-3.9, 9.23, 27.78], [-5.18, 6.55, 27.55], [-0.11, 5.04, 27.51], [-1.07, 7.93, 27.51], [-4.22, 3.68, 27.55], [-2.69, 5.79, 27.1], [-2.13, 9.82, 26.39], [-5.52, 8.69, 26.31], [-4.4, 5.21, 26.29], [-0.97, 6.36, 26.29], [-6.16, 4.62, 25.47], [-0.39, 10.4, 25.02], [-3.65, 3.87, 25.02], [-1.75, 7.69, 25.02], [-0.79, 4.83, 25.02], [-4.6, 6.73, 25.02], [-3.85, 9.25, 24.56], [1.3, 5.23, 23.79], [-6.8, 6.37, 23.68], [-3.28, 7.51, 23.78], [-2.11, 4.02, 23.78], [-2.68, 5.77, 22.98], [0.61, 6.8, 22.18], [-0.49, 4.26, 22.57], [-4.78, 7.27, 22.47], [-3.57, 3.27, 22.56], [-1.92, 8.23, 22.43], [-0.43, 10.48, 22.15], [-4.42, 5.31, 21.03], [-1.27, 6.33, 21.31], [-2.08, 9.78, 21.12], [-5.51, 8.68, 21.25], [-3.84, 9.29, 20.34], [-2.48, 5.7, 18.61], [-1.5, 8.26, 19.82], [-3.94, 3.14, 19.84], [-5.35, 7.16, 19.9], [-0.21, 4.53, 19.72], [-5.42, 4.78, 18.74], [-2.0, 3.58, 18.76], [0.19, 9.21, 19.86]], "largest_force_eV_per_A": 0.128}, "notes_on_the_results": {"warnings": ["LaSb has few states at its Fermi level, which its faces, strain or doping can therefore move, and it's calculated without spin–orbit coupling. On this k-mesh its slab shows a gap of 0.14 eV, within which that level is unsure, and the standard errors allow half of it.", "The joined cell has rearranged, moving an atom of La in LaSb by 3.0 Å and an atom of Ir in Bi₂Ir₂O₇ by 1.4 Å, and another search could end elsewhere.", "The crystals have begun to react or mix, and the values include that. These atoms have lost at least half of their shortest bonds to their own crystal, and are bonded to the other: 1 La of LaSb (from Sb to O), 1 O of Bi₂Ir₂O₇ (from Bi to La) and 1 O of Bi₂Ir₂O₇ (from Ir to La).", "In the joined cell, through much of the slab of LaSb, some distances between neighbours have changed by about 1.1 Å beyond any strain, so it may no longer have the structure that is named.", "Alone, the slab of Bi₂Ir₂O₇ has rearranged, moving an atom of O by 3.0 Å. Its bare levels are that slab's, and the work is measured against it."]}, "run_times": ["structure search with the learned potential PET-MAD and D3 (150 atoms): 805 s on 16 vCPUs (AMD EPYC).", "r²SCAN+rVV10 relaxation of a slab in our DFT code, 5 runs (40 to 150 atoms): 71 to 1,615 s each on 16 vCPUs (AMD EPYC, Intel Xeon).", "r²SCAN+rVV10 single point of a slab in our DFT code, 2 runs (110 to 150 atoms): 356 to 764 s each on 60 vCPUs (Intel Xeon).", "r²SCAN+rVV10 single point of a slab in our DFT code (40 atoms): 206 s on 16 vCPUs (Intel Xeon)."]}